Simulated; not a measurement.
{"film": "PtSi", "face": "PtSi(011)", "precursor": "Pt(CH3)2(CO)2", "co_reactants": ["Si2Cl6", "H2"], "about": "A calculated cycle of thermal atomic layer deposition (ALD), in growth on one face of the film itself, so it says nothing of nucleation on another material. Its values are calculated, and use a measurement only where they say so. The precursor and the process may never have been tried, and volatility wasn't calculated. * marks an adsorbed species, (g) a gas and (s) a solid. Formulas show which atoms are joined, and no multiple bonds.", "caveat": "In rev-vdW-DF2's tests of this slab with Cl, CO and an adatom, a finer k-mesh than the energies' moved an energy of adsorption by up to 0.02 eV (1.4%), and more held layers by 0.11 eV (9.7%), where the percentages are of those energies' mean size.", "series": ["Thermal ALD on PtSi(011) with Si2Cl6 and then H2, in which the metal's precursor changes", "Thermal ALD on PtSi(011) from Pt(CH3)2(CO)2, in which the co-reactant changes", "Thermal ALD from Pt(CH3)2(CO)2 and Si2Cl6 and then H2, in which the film or its face changes"], "conditions": "Pt(CH3)2(CO)2 at 10 Pa for 2 s, then Si2Cl6 at 100 Pa for 10 s, then H2 at 100 Pa for 10 s, each followed by 5 s in vacuum.", "method": {"slab": "The slab was cut from the crystal at rev-vdW-DF2's lattice (a = 5.657, b = 3.626, c = 5.967 Å), and is 8.2 Å thick, with its lowest 50% of atoms held and Si outermost. In rev-vdW-DF2 it had the lowest surface energy of 37 endings of 9 low-index faces that aren't polar, each in its smallest cell, at chemical potentials midway between those of the film's equilibria with its two neighbouring solids.", "dft": "Plane-wave PAW DFT in our DFT code. Each adsorbed fragment and each step was calculated alone on a slab about 11 to 14 Å wide. Learned potentials proposed poses and paths, and rev-vdW-DF2 gave the structures and the adsorbates' harmonic vibrations. r²SCAN+rVV10, optB88-vdW and RPBE are single points on those. optB88-vdW is close kin to rev-vdW-DF2, so their agreement shows little. RPBE has no dispersion, and can leave a molecule unbound on those structures, which acts as a false barrier to its landing, so its kinetics means little for bulky precursors.", "network": "The steps were listed by rule: the loss of each ligand, the scissions of small fragments, chosen transfers of H and of ligands, and the ways to volatile products. A step outside that list may be faster. A metal complex or silane that any of our cycles doses is taken only in the pose in which it lands, even where a step makes it on the face. Some have a form that is lower by 0.2 to about 2 eV, so such a step can be far too slow. No step here joins C* to C2*, which can matter. ", "rates": "Harmonic transition-state theory, on the adsorbates' own modes less a saddle's lowest, with those under 50 cm⁻¹ raised to that, and ideal gases with their full entropy. There's no tunnelling, and equivalent paths count once. Diffusion and a molecule's landing in its adsorbed state are assumed to have no barrier. An atom joins or leaves a solid, with no barrier, as a bare adatom. On a flat face a lone one usually lies well above the solid, so the last ligand may leave more easily at a real step or island. A metal atom can also do so with one of the face's O, as at a kink, and in a further run with one halogen. Either can give etching, which may or may not be real. Where DFT's layers of a compound film's own elements, or of Al or Zn, gather into islands, atoms also pass straight between those and the solids, which can speed etching as well as growth, though a step's values are a lone adatom's. Other atoms first have to leave theirs.", "simulation": "Our own mean-field rate equations, with 15 sites a nm² and nothing fitted to measurements, ran from the clean face for up to 100 cycles. Residues can go on building up for thousands, so even a growth that isn't marked as still changing may later fall, or stop. By-products never return, one with a metal, Si or B but no C or H leaves no faster than its vapour pressure in that functional allows (where it isn't also a reactant, and the calculated solids and 100 Pa of O2 can make it up; RPBE's is often many powers of ten above the others', and can give false etching), and the face keeps its structure. In a cycle, residues stay on top and block the face, and a solid that their chemical potentials favour is only noted. The precursor was also run by itself, on the steps that all its cycles on this face share, and once more with its metal's carbides, nitrides, oxides and phosphides free to grow and one atomic layer of the film within reach. Any carbon of its own can also become graphite, with no barrier, in a third such run, and in no other. In those three its own O, and its N except on a nitride, are crowded as its other fragments are. No other solid has a surface of its own, so the model can miss the growth of an oxide that ends a real window. The cycles ended sooner only where they repeated exactly, or were very slow to integrate. Any others are marked as still changing if their deposit varied by over 5% plus 0.005 atoms a nm² in the last 30, unless they swing. A swing's mean can depend on the time steps. The metal and each calculated compound of the film's two elements can grow, with no barrier to nucleation or to mixing, though a bare metal atom reaches a compound only through its pure solid, and one atomic layer of the earlier film can react in each cycle, or in the whole of a reactant's run by itself. Many windows rest on that depth. Pt2Si3 is left out, as it's unstable to PtSi and Si at 300 °C in all four functionals. Si or B that nothing takes up stays adsorbed, so its dose limits itself by assumption. Bare foreign adatoms that are under 1e-20 a site name no solid, unless the face also holds islands of them, or bare carbon chains. A gas whose solids weren't calculated is assumed to have another halide's vapour pressure: PtCl2 takes PtI2's. In rev-vdW-DF2 at 300 °C, 37 pairs of one metal's like chlorides, bromides and iodides, of which at least one was under 100 Pa, differed by a mean 0.8 powers of ten (6% of the free energy of vaporisation), and Mo's and Rh's fluorides by up to 4.", "crowding": "A fragment's binding weakens as in DFT's layers of it, or of one with the same two or more atoms other than H, and steeply beyond the densest, which a small cell can make too sharp for a large ligand. Any other, and NH3, is raised by the layer's spreading pressure times its van der Waals footprint, and if it's volatile by at most its binding. Any attraction in DFT's layers is left out, unless single atoms gather into islands. A gas with a calculated vapour pressure counts as volatile above 1e-4 Pa, a sharp switch that can itself start or stop the growth. Only this cycle's own layers lend their curves, so another cycle on this face may crowd the same fragment differently. A molecule that may lie on top of the layer takes almost no room, so one that evaporates slowly can pile up past a layer. A metal complex's saddle is raised as its reactants are, and any other by the mean of its two sides. There are no hydrogen bonds between unlike species, so NH3 and H2O are hindered too much. In 5678 of our rev-vdW-DF2 calculations of a fragment or a saddle in a layer of another, made after this rule was chosen, the mean rise was 0.52 eV, and 0.80 eV by this rule, whose mean error was 0.50 eV (77% of the rises' mean size). 40% of those layers were of O, CO, Cl or F, and 75% on pure metals. A full layer can jam, since a step's products need their whole size in it, which can give a false lack of growth. Growth can be very sensitive to those sizes: making one residue 7% smaller cut one cycle's a hundredfold, and giving fragments that differ only in H their own sizes, in place of one, moved some onsets by over 200 K, in several functionals alike. The model also assumes that H crowds only H, that bare metal atoms crowd only each other, that a co-reactant's own O, N, halogen, Si, B, Al or Zn species crowd only each other (but for O beside a halide or oxide precursor), and that all the rest crowd each other. In DFT's layers those groups do crowd each other. The assumption stands in for a real layer's defects and for reactions on top of it, so the groups' amounts can add up to more than a real face holds. One further run has a single group."}, "checks_against_measurements": ["This model missed our pass mark against published processes (70% of each outcome right, and temperatures within 50 K, better than guessing their median and 75% in order). So did an earlier version, whose cases guided its changes. It ran at its own doses, on flat faces, and is fitted to no case, but wasn't built blind to any. Growth counted, self-limited or not, at any temperature that the paper tried, unless one foreign solid stayed favoured. The figures are rev-vdW-DF2's. Its new cases are too few for a pass. Of 6 processes that grew the metal, it grew it in 3, but all of those are just old cases with one more dose. In 6 that grew an oxide or a nitride, it grew no metal, but nothing else either. For 7 precursors, its temperatures of decomposition were a mean 219 K from the published ones (42% of the absolute temperature; +162 K with its sign), or 120 K (23%; +40 K) if their carbon can become graphite, against 85 K for guessing their median. Many of the published ones are only upper bounds, and one is disputed. On the old cases, which are no test of the changes, it grew the metal in 19 of the 24 that did (RPBE in 4, and rev-vdW-DF2 in 2 if every adsorbate crowds every other), and wrongly in 3 of the 11 that didn't. It was off by 78 K (16%; +58 K) in 18 lowest reported temperatures of growth, against 47 K for guessing, and by 267 K (50%; +255 K) in 8 of decomposition, or 126 K (24%; +37 K) with graphite, against 86 K. Temperatures outside 50 to 650 °C count as those ends, and without graphite 9 of the 15 precursors didn't decompose below 650 °C. Most of the processes that grew the metal burn the ligands of Ru, Rh or Ir, and none confirms the model's growth from a chloride, or of a silicide or an aluminide.", "Against the tabulated enthalpies of 26 whole reactions of 12 precursors (halides, carbonyls and RuO₄), for each molecule of precursor, the mean absolute error was 1.57 eV (47% of the mean size) in rev-vdW-DF2, 1.59 (47%) in r²SCAN+rVV10, 1.94 (57%) in optB88-vdW and 1.76 (52%) in RPBE. Every one was too far uphill in every method, so the methods' spread doesn't show this error. VASP repeated three of them in all but RPBE, and was a further 0.05 to 0.36 eV uphill (2% to 13% of the error). In rev-vdW-DF2, 93 differences between them of over 0.3 eV (5.1 on average) were 15% off, and 95% had the right sign. So rev-vdW-DF2 missed our pass mark (0.5 eV and 15%). For 3 that burn two precursors' ligands, the mean absolute error was 5.53 eV (8.9% of the mean size) in rev-vdW-DF2, 4.46 (7.1%) in r²SCAN+rVV10, 5.67 (9.1%) in optB88-vdW and 4.88 (7.8%) in RPBE. So rev-vdW-DF2 missed our pass mark (the same).", "Against 15 barriers of small molecules on Ru, Rh, Ir and NiAl, derived from measurements (three are those of functionals that match molecular beams, one of them RPBE), the mean absolute error was 0.41 eV (46% of the mean size) in rev-vdW-DF2, 0.50 (55%) in r²SCAN+rVV10, 0.35 (39%) in optB88-vdW and 0.16 (18%) in RPBE. On average rev-vdW-DF2 put the 7 from the gas 0.56 eV (77%) too low, the 5 splittings on the surface 0.29 eV (31%) too low and the 3 recombinations 0.28 eV (22%) too high. In rev-vdW-DF2, 29 differences between them of over 0.2 eV (0.87 on average) were 58% off, and 86% had the right sign. So rev-vdW-DF2 missed our pass mark (0.2 eV and 25%, with differences under 50% off and 85% right in sign). RPBE met it. Trends between faces are barely tested. No measured case had a halogen, a precursor or a large ligand, or was on Mo or a silicide.", "Against 9 binding energies of H, O and small molecules on Ru, Rh and Ir, derived from measurements, the mean absolute error was 0.33 eV (29% of the mean size) in rev-vdW-DF2, 0.49 (43%) in r²SCAN+rVV10, 0.33 (29%) in optB88-vdW and 0.29 (25%) in RPBE. In rev-vdW-DF2, all of them were too strong. RPBE's error is mostly that of NH₃ and two alkanes, which it binds too weakly or not at all. In rev-vdW-DF2, 7 differences between them of over 0.2 eV (0.61 on average) were 25% off, and 100% had the right sign. So rev-vdW-DF2 missed our pass mark (0.2 eV and 25%, with differences under 50% off and 85% right in sign). Trends between faces are barely tested. No measured case had a halogen, a precursor or a large ligand, or was on Mo or a compound."], "this_network": {"fragments": 73, "steps": {"with a saddle": 111, "with no saddle on their lowest proposed path": 3, "with an estimated top": 1, "dropped, since a fragment of theirs falls apart by itself": 2}, "layers": 16}, "how_steps_are_given": "Each functional's list is the reaction energy and the barrier (electronic, in eV), and log10 of the rate constant per second at 200, 300 and 400 °C. All are for the bare face, and count from reactants that lie apart, so crowding changes them. A rate is the constant times each reactant's coverage, and a landing's is for one site at its dose's pressure. The bonds and the prefactor are rev-vdW-DF2's, and the prefactor goes with the electronic barrier at 300 °C. The lists of fastest steps rank only scissions, chosen transfers and desorption, and not additions or most other reverse steps, which may be faster.", "cycle": {"simulation": "rev-vdW-DF2's at 275 °C", "outcome": "unlimited growth, off the film's composition, with solid C favoured", "its last cycle's balance for each Pt atom, to two figures, without traces but with side reactions, which an endless supply of gas can make huge": "Pt(CH3)2(CO)2(g) → 0.99 Pt(s) + 0.14 C2H4(g) + 2 CO(g) + 1.5 CH3(g) + 0.25 CH4(g)", "doubt": "For its gases to leave at 275 °C, the model's crowding has to weaken their binding: CH3's by at least 1.0 eV. On a real face they may stay, or react in another way.", "route": "One closed route along that cycle's net flows, for one unit of Pt. Others run beside it, so its net reaction needn't be the balance. On balance this route takes up no Si2Cl6 and H2.", "net": {"reaction": "Pt(CH3)2(CO)2(g) → Pt(s) + 2 CO(g) + 2 CH3(g)", "electronic energy, and free energy at 200, 300 and 400 °C with each gas at 1 bar, in eV": {"rev-vdW-DF2": [4.14, 1.83, 1.42, 1.01], "r²SCAN+rVV10": [3.83, 1.52, 1.11, 0.7], "optB88-vdW": [4.02, 1.71, 1.3, 0.89], "RPBE": [4.05, 1.74, 1.33, 0.92]}, "agreement": "The functionals agree on the sign at 300 °C, where they differ by up to 0.31 eV, or 24% of its mean size.", "by_other_methods": {"about": "Enthalpy at 298 K, partly from measurement. The gases and the solid's free atoms are in each method, in Gaussians, with rev-vdW-DF2's vibrations. The atoms condense by their elements' measured enthalpies of sublimation (CRC Handbook, 2000), and a compound forms from its elements in rev-vdW-DF2. It has no spin–orbit coupling, whose lowering of a heavy atom would put deposition further downhill. No rate or simulation uses it. Against the tabulated enthalpies of 12 reductions of gaseous halides and oxides by H₂, the mean absolute error was 0.46 eV (20% of the mean size) in ωB97M-V, 0.55 (23%) in ωB97M(2) and 0.35 (15%) in CCSD(T). So ωB97M-V missed our pass mark (0.5 eV and 15%). On the 26 reactions by which the slabs' methods were checked, the mean absolute error was 0.72 eV (21% of the mean size) in ωB97M-V, 0.85 (25%) in ωB97M(2) and 0.32 (9.4%) in CCSD(T). On the 3 that burn ligands, the mean absolute error was 1.68 eV (2.7% of the mean size) in ωB97M-V, 1.68 (2.7%) in ωB97M(2) and 0.32 (2.1%) in CCSD(T) (on the 1 that gave a value). No scored case had Rh or Ir.", "enthalpy_at_25_°C_eV": {"CCSD(T)": 3.12, "ωB97M-V": 2.81, "ωB97M(2)": 3.36}}}, "doses": [{"dose": "Pt(CH3)2(CO)2", "sum": "Pt(CH3)2(CO)2(g) → Pt(s) + 2 CO(g) + 2 CH3(g)", "steps": [{"step": "Pt(CH3)2(CO)2(g) → Pt(CH3)2(CO)2*", "rev-vdW-DF2": [-1.35, 0.0, 3.7, 3.6, 3.6], "r²SCAN+rVV10": [-1.64, 0.0, 3.7, 3.6, 3.6], "optB88-vdW": [-1.43, 0.0, 3.7, 3.6, 3.6], "RPBE": [-0.2, 0.0, 0.4, 0.3, 0.2]}, {"step": "Pt(CH3)2(CO)2* → Pt(CH3)(CO)2* + CH3*, with no saddle by assumption", "note": "Many starts of Pt(CH3)2(CO)2* fell apart as they relaxed on the learned potential PET-MAD, so the simulation lets it split and rejoin with no saddle, beside any path that has one. DFT didn't test that.", "reaction_energy_eV": {"rev-vdW-DF2": -1.43, "r²SCAN+rVV10": -1.62, "optB88-vdW": -1.37, "RPBE": -1.56}}, {"step": "Pt(CH3)(CO)2* → Pt(CO)2* + CH3*", "rev-vdW-DF2": [-1.66, 0.11, 11.9, 12.1, 12.2], "r²SCAN+rVV10": [-1.92, 0.06, 12.4, 12.5, 12.5], "optB88-vdW": [-1.59, 0.16, 11.3, 11.6, 11.8], "RPBE": [-1.69, 0.19, 11.1, 11.4, 11.6], "bonds_at_the_saddle": "Pt–C 2.31 Å", "log10_prefactor": 13.1}, {"step": "Pt(CO)2* → Pt(CO)* + CO*", "rev-vdW-DF2": [0.31, 0.62, 5.8, 6.9, 7.7], "r²SCAN+rVV10": [0.28, 0.75, 4.4, 5.8, 6.7], "optB88-vdW": [0.3, 0.6, 6.0, 7.1, 7.9], "RPBE": [0.2, 0.75, 4.4, 5.8, 6.7], "bonds_at_the_saddle": "Pt–C 2.75 Å", "log10_prefactor": 12.4}, {"step": "Pt(CO)* → Pt* + CO*", "rev-vdW-DF2": [1.42, 1.52, -3.3, -0.5, 1.4], "r²SCAN+rVV10": [1.51, 1.63, -4.5, -1.5, 0.6], "optB88-vdW": [1.4, 1.51, -3.3, -0.5, 1.4], "RPBE": [1.72, 1.84, -6.7, -3.4, -1.0], "bonds_at_the_saddle": "Pt–C 2.82 Å", "log10_prefactor": 12.8}, {"step": "CO* → CO(g)", "times": "2", "rev-vdW-DF2": [0.64, 0.64, 9.2, 10.2, 10.9], "r²SCAN+rVV10": [0.78, 0.78, 7.7, 9.0, 9.9], "optB88-vdW": [0.61, 0.61, 9.5, 10.5, 11.1], "RPBE": [0.34, 0.34, 12.4, 12.8, 13.1], "log10_prefactor": 15.9}, {"step": "CH3* → CH3(g)", "times": "2", "rev-vdW-DF2": [3.03, 3.03, -14.7, -9.3, -5.6], "r²SCAN+rVV10": [3.08, 3.08, -15.2, -9.8, -6.0], "optB88-vdW": [2.99, 2.99, -14.3, -9.0, -5.3], "RPBE": [2.65, 2.65, -10.7, -6.0, -2.8], "log10_prefactor": 17.3}, {"step": "Pt* → Pt(s)", "reaction_energy_eV": {"rev-vdW-DF2": -0.51, "r²SCAN+rVV10": -0.51, "optB88-vdW": -0.49, "RPBE": -0.42}}]}]}, "competing_reactions": {"fastest_steps_of_each_reactant_and_ligand": {"Pt(CH3)2(CO)2*": [{"step": "Pt(CH3)2(CO)2* → Pt(CH3)(CO)2* + CH3*, with no saddle by assumption", "values": "as above"}, {"step": "Pt(CH3)2(CO)2* → Pt(CH3)(CO)2* + CH3*", "rev-vdW-DF2": [-1.43, 0.29, 9.1, 9.6, 10.0], "r²SCAN+rVV10": [-1.62, 0.26, 9.5, 9.9, 10.3], "optB88-vdW": [-1.37, 0.35, 8.5, 9.1, 9.6], "RPBE": [-1.56, 0.44, 7.5, 8.3, 8.8], "bonds_at_the_saddle": "Pt–C 2.28 Å", "log10_prefactor": 12.2}, {"step": "Pt(CH3)2(CO)2* → Pt(CH3)2(CO)* + CO*", "rev-vdW-DF2": [0.02, 0.52, 7.6, 8.5, 9.2], "r²SCAN+rVV10": [-0.12, 0.4, 8.8, 9.5, 10.0], "optB88-vdW": [0.14, 0.61, 6.7, 7.8, 8.5], "RPBE": [-0.05, 0.62, 6.5, 7.6, 8.4], "bonds_at_the_saddle": "Pt–C 2.47 Å", "log10_prefactor": 13.1}, {"step": "Pt(CH3)2(CO)2* → Pt(CH3)2(CO)2(g)", "rev-vdW-DF2": [1.35, 1.35, 4.1, 6.4, 8.0], "r²SCAN+rVV10": [1.64, 1.64, 0.9, 3.8, 5.8], "optB88-vdW": [1.43, 1.43, 3.1, 5.6, 7.4], "RPBE": [0.2, 0.2, 13.0, 13.1, 13.1], "log10_prefactor": 18.2}], "Si2Cl6*": [{"step": "Si2Cl6* → Si2Cl6(g)", "rev-vdW-DF2": [0.51, 0.51, 12.1, 12.9, 13.1], "r²SCAN+rVV10": [0.57, 0.57, 11.5, 12.3, 12.9], "optB88-vdW": [0.67, 0.67, 10.4, 11.4, 12.1], "RPBE": [-0.34, 0.0, 13.0, 13.1, 13.1], "log10_prefactor": 17.3}, {"step": "Si2Cl6* → SiCl2SiCl3* + Cl*", "rev-vdW-DF2": [-1.53, 0.41, 8.0, 8.7, 9.3], "r²SCAN+rVV10": [-1.79, 0.38, 8.3, 9.0, 9.5], "optB88-vdW": [-1.5, 0.46, 7.5, 8.3, 8.9], "RPBE": [-1.31, 0.84, 3.4, 4.9, 6.0], "bonds_at_the_saddle": "Si–Cl 2.21 Å", "log10_prefactor": 12.3}, {"step": "Si2Cl6* → 2 SiCl3*", "note": "Its top is the highest of several saddles.", "rev-vdW-DF2": [-1.73, 0.45, 7.7, 8.5, 9.1], "r²SCAN+rVV10": [-2.02, 0.43, 8.0, 8.7, 9.3], "optB88-vdW": [-1.68, 0.51, 7.0, 8.0, 8.6], "RPBE": [-1.48, 0.94, 2.5, 4.2, 5.4], "bonds_at_the_saddle": "Si–Si 2.40 Å", "log10_prefactor": 12.5}], "H2*": [{"step": "H2* → H2(g)", "rev-vdW-DF2": [0.05, 0.05, 11.8, 11.7, 11.6], "r²SCAN+rVV10": [0.05, 0.05, 11.8, 11.8, 11.7], "optB88-vdW": [0.07, 0.07, 11.6, 11.5, 11.5], "RPBE": [-0.01, 0.0, 12.4, 12.3, 12.1], "log10_prefactor": 12.2}, {"step": "H2* → 2 H*", "rev-vdW-DF2": [-1.23, 0.43, 6.1, 6.7, 7.1], "r²SCAN+rVV10": [-1.59, 0.31, 7.4, 7.8, 8.0], "optB88-vdW": [-1.2, 0.5, 5.3, 6.1, 6.6], "RPBE": [-1.2, 0.5, 5.4, 6.1, 6.6], "bonds_at_the_saddle": "H–H 0.98 Å", "log10_prefactor": 10.5}], "CH3*": [{"step": "CH3* → CH2* + H*", "rev-vdW-DF2": [0.87, 1.88, -6.5, -3.2, -0.9], "r²SCAN+rVV10": [0.83, 2.0, -7.8, -4.3, -1.8], "optB88-vdW": [0.9, 1.95, -7.2, -3.8, -1.4], "RPBE": [1.0, 2.07, -8.6, -4.9, -2.3], "bonds_at_the_saddle": "C–H 1.79 Å", "log10_prefactor": 13.3}, {"step": "CH3* → CH3(g)", "values": "as above"}], "CO*": [{"step": "CO* → CO(g)", "values": "as above"}, {"step": "CO* → C* + O*", "rev-vdW-DF2": [0.87, 2.24, -11.6, -7.5, -4.7], "r²SCAN+rVV10": [0.71, 2.41, -13.4, -9.0, -6.0], "optB88-vdW": [0.82, 2.19, -11.1, -7.1, -4.3], "RPBE": [1.08, 2.52, -14.6, -10.0, -6.7], "bonds_at_the_saddle": "C–O 2.20 Å", "log10_prefactor": 12.2}]}, "the_precursor_alone": {"about": "One dose and purge of the precursor on the clean face at 400 °C, in rev-vdW-DF2's simulation.", "gases_given_off_less_taken_up_per_nm2": {"CO(g)": 21, "Pt(CH3)2(CO)2(g)": -10, "C2H4(g)": 6.4, "H2(g)": 6.2, "CH3(g)": 3.8, "CH4(g)": 0.091, "C2H2(g)": 0.0059}, "left_on_each_nm2": {"CH3*": 4.2, "Pt*": 2.9, "H*": 0.19}, "one_of_its_routes": "Pt(CH3)2(CO)2(g) → Pt* + 2 CO(g) + 2 CH3(g)", "steps": [{"step": "Pt(CH3)2(CO)2(g) → Pt(CH3)2(CO)2*", "values": "as above"}, {"step": "Pt(CH3)2(CO)2* → Pt(CH3)(CO)2* + CH3*, with no saddle by assumption", "values": "as above"}, {"step": "Pt(CH3)(CO)2* → Pt(CO)2* + CH3*", "values": "as above"}, {"step": "Pt(CO)2* → Pt(CO)* + CO*", "values": "as above"}, {"step": "Pt(CO)* → Pt* + CO*", "values": "as above"}, {"step": "CO* → CO(g)", "times": "2", "values": "as above"}, {"step": "CH3* → CH3(g)", "times": "2", "values": "as above"}]}, "by_thermodynamics": {"about": "Each reactant's most favourable overall reaction by itself or with the film, whatever its rate, among the calculated solids and this network's gases, by rev-vdW-DF2's free energy at 300 °C.", "Pt(CH3)2(CO)2": {"reaction": "3 PtSi(s) + Pt(CH3)2(CO)2(g) → 2 Pt2Si(s) + SiO2(s) + 5/2 C(s) + 3/2 CH4(g)", "electronic energy, and free energy at 200, 300 and 400 °C with each gas at 1 bar, in eV": {"rev-vdW-DF2": [-7.84, -7.34, -7.24, -7.14], "r²SCAN+rVV10": [-8.69, -8.19, -8.09, -7.99], "optB88-vdW": [-8.12, -7.62, -7.52, -7.42], "RPBE": [-6.41, -5.91, -5.82, -5.71]}, "agreement": "The functionals agree on the sign at 300 °C, where they differ by up to 2.27 eV, or 32% of its mean size."}, "Si2Cl6": {"reaction": "Si2Cl6(g) → 1/2 Si(s) + 3/2 SiCl4(g)", "electronic energy, and free energy at 200, 300 and 400 °C with each gas at 1 bar, in eV": {"rev-vdW-DF2": [-0.11, -0.37, -0.41, -0.46], "r²SCAN+rVV10": [-0.16, -0.42, -0.46, -0.51], "optB88-vdW": [-0.07, -0.33, -0.38, -0.42], "RPBE": [-0.11, -0.38, -0.42, -0.47]}, "agreement": "The functionals agree on the sign at 300 °C, where they differ by up to 0.08 eV, or 19% of its mean size."}, "H2": "none"}, "decomposition_in_the_gas": {"method": "Single points in Gaussian bases in our DFT code, on PBE0-D3(BJ) structures, for the single steps that a search with the learned potential OrbMol-v2 found likeliest. Saddles have transition-state theory's rates, and bonds that break without one a ceiling, from rejoining at every collision. The rates are for 10 Pa of the vapour in 100 Pa of N2, and are forward ones alone, so less is lost where the products rejoin. Surfaces, chains and routes of several steps aren't counted, and can be far faster. Against 5 measured rates of silanes' and aluminium alkyls' eliminations at high pressure, the rates were off by a mean factor of 18.1 in ωB97M-V, 19.8 in PBE0-D3(BJ) and 86.0 in r²SCAN-D4. As free-energy barriers, in ωB97M-V, 8 differences between them of over 0.2 eV (0.68 on average) were 29% off, and 100% had the right sign. So ωB97M-V missed our pass mark (tenfold, with differences under 50% off and 85% right in sign). No transition metal's rate was checked, nor the slowing at low pressure. These rates aren't in the simulation.", "Pt(CH3)2(CO)2": {"fastest_at_400_°C": "Pt(CH3)2(CO)2 → Pt(CH3)2(CO) + CO", "log10 of a ceiling on the calculated channels' forward rate per second at 200, 300 and 400 °C": {"ωB97M-V": [2.3, 4.1, 5.1], "PBE0-D3(BJ)": [1.0, 3.3, 4.6], "r²SCAN-D4": [0.5, 3.0, 4.4], "ωB97M(2)": [1.6, 3.6, 4.8], "CCSD(T)": [2.5, 4.2, 5.2]}}, "Si2Cl6": {"fastest_at_400_°C": "Si2Cl6 → SiCl4 + SiCl2", "log10 of the calculated channels' forward rate per second at 200, 300 and 400 °C": {"ωB97M-V": [-7.2, -3.5, -1.0], "PBE0-D3(BJ)": [-7.7, -3.9, -1.3], "r²SCAN-D4": [-7.7, -4.0, -1.3], "ωB97M(2)": [-8.3, -4.4, -1.7], "CCSD(T)": [-8.8, -4.8, -2.1]}}, "H2": {"fastest_at_400_°C": "H2 → 2 H", "log10 of a ceiling on the calculated channels' forward rate per second at 200, 300 and 400 °C": {"ωB97M-V": [-39.8, -31.6, -25.8], "PBE0-D3(BJ)": [-38.0, -30.1, -24.5], "r²SCAN-D4": [-39.4, -31.3, -25.6], "ωB97M(2)": [-39.8, -31.6, -25.8], "CCSD(T)": [-40.2, -31.9, -26.1]}}}}, "simulated_growth": {"about": "Simulated every 25 °C. Growth is the metal's atoms a nm² in the last cycle, and counts from 0.15. It's unlimited, as in chemical vapour deposition, if it's over 30 or if a dose of the precursor by itself still deposits over a quarter as much after 200 to 1,900 s of it, on the shared steps, which lack any traps or routes that this cycle's add. That deposit may then still be changing, by tenfold or more. What one reactant deposits otherwise is named at about that share, and etching is a net loss of the metal. Such rates assume an endless supply of gas. Self-limited growth needn't be saturated, since the cycle may clear the residues that stop a reactant by itself. A window is where growth is self-limited, the metal's share of the deposit is within 9 at.% of the film's, the precursor doesn't go on depositing with its residues, and no foreign solid is named. One is named only if it's favoured at the end of every dose (in unlimited growth, of the precursor's), among the elements and the incomplete set of compounds, nearly all binary, that were calculated. The face also has to hold over one atom a nm² of each of its foreign elements, even if only in whole ligands, so a solid may be favoured within a window too. Of several, the one that gains most for each of its atoms is named, though another may be more stable. All four functionals put every checked deposition from a halide, a carbonyl or RuO4 too far uphill, by about half of its enthalpy's mean size, so a lack of growth, or etching, may be false even where they agree.", "doubt": "Any metal from the precursor by itself grows at this compound face's rates, though it would soon cover the face, so such growth may be false. The precursor's carbon has no sink in the model's main runs, so any that stays shuts the face, and limits the growth by assumption. A lack of deposition by the precursor alone, or a window's upper end, is therefore no sign that it's stable. In the other limit, if its carbon can also become graphite with no barrier, which may be too easy, the precursor alone first goes on depositing at 275 °C in rev-vdW-DF2. Only bare C atoms and chains become graphite, so any other fragments can jam the face, and delay that by over 100 K. Near or below the simulated amounts of Pt*, DFT's layers rebuild the face or react, so their saturation is unsure, and a real face may go on reacting.", "rev-vdW-DF2": {"outcomes": {"50 to 200 °C": "no growth of PtSi", "225 to 250 °C": "no growth of PtSi, with solid C favoured", "275 to 650 °C": "unlimited growth, off the film's composition, with solid C favoured"}, "°C": [100, 150, 200, 250, 300, 350, 400], "Pt in a cycle": [0, 0, 0.013, 0, 1.1, 3.8, 13], "Si in a cycle": [0, 0, 0, 0, 0, 0.011, 0.091], "Pt from the precursor alone, with no sink for its carbon": [0, 0, 0.006, 0.072, 0.95, 2.9, 11], "Pt from the precursor alone, if its residues can form solids, and its carbon graphite, with no barrier": [0, 0, 0.006, 0.072, 0.95, 2.9, 11], "still_changing_in_the_last_cycle": "250 °C", "C left in broken ligands by its first dose": [0, 0, 0, 0, 0, 0, 0], "at_250_°C_where_the_cycles_give_no_growth": {"left_on_each_nm2": {"Cl*": 5.1, "CH3*": 5.0, "H*": 4.8, "Pt*": 1.9}, "most_limiting_step": "None was confirmed. Making Cl* + H* → HCl* ten times faster both ways raises the growth a few cycles later from 0.00042 to 0.0015, the most of 31 tried that pile up no residue, but that gain fades. Over the last 20 of 200 more cycles the mean growth is 0.083 with that haste, and 0.083 without. No other step was followed so long."}}, "r²SCAN+rVV10": {"outcomes": {"50 to 175 °C": "no growth of PtSi", "200 to 225 °C": "no growth of PtSi, with solid SiO2 favoured", "250 °C": "self-limited growth, off the film's composition, with solid C favoured", "275 to 650 °C": "unlimited growth, off the film's composition, with solid C favoured"}, "°C": [100, 150, 200, 250, 300, 350, 400], "Pt in a cycle": [0, 0, 0, 0.22, 2.8, 5.8, 15], "Si in a cycle": [0, 0, 0, 0, 0, 0, 0], "Pt from the precursor alone, with no sink for its carbon": [0, 0, 0, 0, 1.1, 5.6, 14], "Pt from the precursor alone, if its residues can form solids, and its carbon graphite, with no barrier": [0, 0, 0, 0, 1.1, 5.6, 14], "still_changing_in_the_last_cycle": "250 °C", "C left in broken ligands by its first dose": [0, 0, 0, 0, 0, 0, 0], "at_225_°C_where_the_cycles_give_no_growth": {"left_on_each_nm2": {"Pt(CO)*": 5.1, "H*": 5.1, "Cl*": 5.1, "CH3*": 0.79}, "most_limiting_step": "Pt(CO)* → Pt* + CO*, in the dose and purge of Si2Cl6. Its barrier on the bare face is 1.63 eV. Made ten times faster both ways, it raises the growth a few cycles later from 0.039 to 0.28, the most of 5 tried that pile up no residue. Over the last 20 of 200 more cycles the mean growth is 0.13 with that haste, and 6.3e-05 without. It makes a bare adatom, which real growth may not need."}}, "optB88-vdW": {"outcomes": {"50 to 200 °C": "no growth of PtSi", "225 to 250 °C": "no growth of PtSi, with solid C favoured", "275 to 650 °C": "unlimited growth, off the film's composition, with solid C favoured"}, "°C": [100, 150, 200, 250, 300, 350, 400], "Pt in a cycle": [0, 0, 0.013, 0, 1.4, 4.3, 13], "Si in a cycle": [0, 0, 0, 0, 0, 0.0067, 0.047], "Pt from the precursor alone, with no sink for its carbon": [0, 0, 0.007, 0.11, 1.3, 3.9, 11], "Pt from the precursor alone, if its residues can form solids, and its carbon graphite, with no barrier": [0, 0, 0.007, 0.11, 1.3, 3.9, 11], "C left in broken ligands by its first dose": [0, 0, 0, 0, 0, 0, 0], "at_250_°C_where_the_cycles_give_no_growth": {"left_on_each_nm2": {"Pt*": 6.0, "Cl*": 5.1, "H*": 4.9, "CH3*": 4.9}, "most_limiting_step": "None was confirmed. Making Cl* + H* → HCl* ten times faster both ways raises the growth a few cycles later from 0.00032 to 0.0009, the most of 29 tried that pile up no residue, but that gain fades. Over the last 20 of 200 more cycles the mean growth is 0.12 with that haste, and 0.12 without. No other step was followed so long."}}, "RPBE": {"outcomes": {"50 to 200 °C": "no growth of PtSi", "225 to 300 °C": "no growth of PtSi, with solid C favoured", "325 °C": "self-limited growth, off the film's composition, with solid C favoured", "350 to 475 °C": "unlimited growth, off the film's composition, with solid C favoured", "500 to 650 °C": "unlimited growth, off the film's composition"}, "°C": [100, 150, 200, 250, 300, 350, 400], "Pt in a cycle": [0, 0, 0, 0, 0, 0.96, 2.0], "Si in a cycle": [0, 0, 0, 0, 0, 0, 0], "Pt from the precursor alone, with no sink for its carbon": [0, 0, 0, 0, 0.019, 0.33, 1.4], "Pt from the precursor alone, if its residues can form solids, and its carbon graphite, with no barrier": [0, 0, 0, 0, 0.019, 0.33, 1.4], "C left in broken ligands by its first dose": [0, 0, 0, 0, 0, 0, 0], "at_300_°C_where_the_cycles_give_no_growth": {"left_on_each_nm2": {"Pt(CO)*": 5.9, "H*": 3.3, "Pt*": 3.0}, "most_limiting_step": "Pt(CO)* → Pt* + CO*, in the dose and purge of Si2Cl6. Its barrier on the bare face is 1.84 eV. Made ten times faster both ways, it raises the growth a few cycles later from 4.5e-05 to 0.00049, the most of 2 tried that pile up no residue. Over the last 20 of 200 more cycles the mean growth is 0.66 with that haste, and 0.081 without. It makes a bare adatom, which real growth may not need."}}, "rev-vdW-DF2, if every adsorbate crowds every other": {"50 to 200 °C": "no growth of PtSi", "225 to 250 °C": "no growth of PtSi, with solid C favoured", "275 to 650 °C": "unlimited growth, off the film's composition, with solid C favoured"}, "rev-vdW-DF2, if a metal atom can join or leave the film with one halogen, as at a kink": {"50 to 200 °C": "no growth of PtSi", "225 to 250 °C": "no growth of PtSi, with solid C favoured", "275 to 650 °C": "unlimited growth, off the film's composition, with solid C favoured"}}, "one_simulated_cycle": {"about": "Cycle 100 of rev-vdW-DF2's simulation at 275 °C, on each nm². Only the largest amounts are given.", "doses": [{"dose": "Pt(CH3)2(CO)2", "gases_given_off_less_taken_up": {"CH3(g)": 0.48, "CO(g)": 0.46, "H2(g)": 0.43, "Pt(CH3)2(CO)2(g)": -0.33, "C2H4(g)": 0.048, "CH4(g)": 0.026}, "left_after_its_purge": {"Pt*": 13, "Cl*": 5.1, "CH3*": 4.8, "H*": 3.1, "Pt(CO)*": 0.22}, "change_in_solids": {"Pt(s)": 0.13}}, {"dose": "Si2Cl6", "gases_given_off_less_taken_up": {"H2(g)": 0.44, "CO(g)": 0.15, "CH4(g)": 0.02}, "left_after_its_purge": {"Pt*": 13, "Cl*": 5.1, "CH3*": 4.8, "H*": 2.2, "Pt(CO)*": 0.077}, "change_in_solids": {"Pt(s)": 0.15}}, {"dose": "H2", "gases_given_off_less_taken_up": {"H2(g)": -0.87, "CO(g)": 0.051, "CH4(g)": 0.036}, "left_after_its_purge": {"Pt*": 13, "Cl*": 5.1, "CH3*": 4.8, "H*": 3.9}, "change_in_solids": {"Pt(s)": 0.05}}]}, "simulated_window_up_to_400_°C": {"rev-vdW-DF2": "none", "r²SCAN+rVV10": "none", "optB88-vdW": "none", "RPBE": "none", "agreement": "No functional has one.", "rev-vdW-DF2, if every adsorbate crowds every other": "none", "rev-vdW-DF2, if a metal atom can join or leave the film with one halogen, as at a kink": "none", "self-limited growth, without the window's other conditions": {"rev-vdW-DF2": "none", "r²SCAN+rVV10": "250 °C", "optB88-vdW": "none", "RPBE": "325 °C"}}}